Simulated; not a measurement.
{"material": "anatase TiO₂ with 1 Ba for Ti and 2 Ta for Ti in 16 formula units, in the lowest arrangement found, stress-free", "wanted": "its permittivity, soft modes and gap, as a capacitor's dielectric", "series": ["anatase TiO₂ with 1 Ba for Ti in 16 formula units, made neutral, in the lowest arrangement found, stress-free: what makes it neutral changes", "anatase TiO₂ with 1 M for Ti and 2 Ta for Ti in 16 formula units, in the lowest arrangement found, stress-free: M changes", "anatase TiO₂ with 1 Ba for Ti and 2 M for Ti in 16 formula units, in the lowest arrangement found, stress-free: M changes", "anatase TiO₂ with n times 1 Ba for Ti and 2 Ta for Ti, in the lowest arrangement found, stress-free: the share changes"], "method": "Plane-wave PAW DFT in VASP 6.6.1 (a patched build, r10), at 0 K and without spin, in a neutral periodic cell, Ti₁₃BaTa₂O₃₂. It has a cutoff of 600 eV, mostly the GW potentials, a correction for Pulay stress, and 4 k-points, moved a quarter of a step off Γ. The learned potential PET-MAD relaxed all 23 distinct arrangements of the added and missing atoms. It then searched for distortions from 197 shaken starts, and PBEsol relaxed its lowest 6 minima and went on from the lowest. The arrangements had two searches, of which the second and longer favoured symmetric ones, and replaced the first only if PBEsol put it 3 meV per formula unit lower. Each functional relaxed the atoms and the lattice itself, and went on downhill wherever a vibration at Γ was unstable, alone or with a strain, whose stiffness was taken from the learned potential. So only distortions with this cell's period were tried. Force constants are by central differences: along all 141 directions in PBEsol, and along the soft and polar ones (30 in r²SCAN+rVV10 and 26 in the LDA) in the others, with PBEsol's between the rest. Optical permittivities and Born charges are by perturbation theory, which VASP doesn't have for meta-GGAs. So each permittivity that is labelled r²SCAN+rVV10 has that functional's structure and forces, but PBEsol's optical part and Born charges on that structure. For fields of 1 MV/cm, the atoms are relaxed at fixed strain under the field's forces on their zero-field Born charges, with the symmetry that the field leaves. Gaps are on a finer mesh through Γ. A hybrid's is for the r²SCAN+rVV10 structure, as PBEsol's gap there plus the hybrid's change from it on a coarse mesh. The dielectric-dependent hybrid is PBE0 with its share of exact exchange set to 1 over PBEsol's mean optical permittivity there.", "definitions": "Permittivities are relative and at fixed strain, for one domain with classical ions at 0 K, and have no part from moving walls, hopping defects or carriers. a, b and c are the conventional axes of the ideal anatase structure, as this cell deforms them. Where it shears them, values along a, b and c are along the three perpendicular directions that lie nearest to them. A mean is a third of the trace. A numerical range is for every force constant being 0.1 eV/Å² stiffer or softer, and a permittivity is given as over a value where a direction that carries a dipole is too flat to resolve. The permittivity between two fields is the change in electric displacement over the change in field, each applied to the relaxed cell. An axis's soft mode is the lowest transverse vibration that gives at least a tenth of the ions' permittivity along it, or else the one that gives most. Where several give about a tenth, a slight change in the forces can change which that is. A negative frequency is an imaginary one. A polar distortion is one that allows a polarisation which the ions on their ideal sites wouldn't, and may be only a dopant's off-centring. Shifts are from the nearest ideal sites, less the anions' mean shift. Their polarisation has no part from the electrons, and includes that of the atoms that move around a dopant or vacancy, which isn't ferroelectricity. Space groups hold within 0.012 Å, and coordinations are Hoppe's effective ones. A cell's framework is the bonds of the cations on Ti's sites, up to 1.3 times each one's mean length. The cell counts as its phase while it keeps most of the ideal framework's bonds, gains few others, and keeps roughly its shape, so it may be tilted, distorted, or rebuilt around a dopant.", "known_errors": ["Against measurements, where the first method is judged by marks that were set beforehand. In these checks alone, a cell with any polar distortion counts as having a 1/ε of 0, since none of the measured crystals is ferroelectric.", "1/ε of rutile, anatase, SnO₂ and GeO₂ at room temperature, in r²SCAN+rVV10, PBEsol and the LDA: 7 values are off by a mean 27%, 31% and 21%, or with signs −23%, −31% and −19% (mark 20%). That misses.", "1/ε of rutile, titanates and BaZrO₃ under 50 K, in r²SCAN+rVV10, PBEsol and the LDA: 6 values are off by a mean 32%, 49% and 31%, or with signs −27%, −49% and −2.7% (mark 20%). That misses.", "1/ε between undoped oxides or their axes, in r²SCAN+rVV10, PBEsol and the LDA: 20 changes are off by 23%, 24% and 26% of their mean size (mark 50%); the sign is right in 20, 20 and 20 of 20 (mark 80%). That passes. Scored again afterwards, with each polar cell's own permittivity: 20 changes are off by 24%, 26% and 26% of their mean size; the sign is right in 20, 19 and 20 of 20.", "1/ε with doping or alloying, in rutile, perovskites and MgO, where Al in rutile has only a sign, in r²SCAN+rVV10, PBEsol and the LDA: 7 changes are off by 132%, 122% and 136% of their mean size (mark 50%); the sign is right in 8, 5 and 7 of 10 (mark 80%). That misses. Scored again afterwards, with each polar cell's own permittivity: 7 changes are off by 62%, 72% and 63% of their mean size; the sign is right in 8, 6 and 7 of 10.", "SrTiO₃'s permittivity between ±1 MV/cm at room temperature, from a fit that is probably extrapolated, and which of two directions in rutile a field lowers more, in r²SCAN+rVV10, PBEsol and the LDA: 1 value is off by 39%, 54% and 17%, or with signs 39%, 54% and 17% (mark 30%); the sign is right in 1, 1 and 1 of 1 (mark 100%). That misses.", "Undoped oxides' soft modes at room temperature, in r²SCAN+rVV10, PBEsol and the LDA: 11 values are off by a mean 17%, 27% and 15%, or with signs −14%, −27% and −9% (mark 15%). That misses.", "Undoped oxides' lattice constants at room temperature, in r²SCAN+rVV10, PBEsol and the LDA: 12 values are off by a mean 0.2%, 0.3% and 1.2%, or with signs −0.2%, −0.3% and −1.2% (mark 0.5%). That passes.", "Undoped oxides' optical permittivity, which for the first method is PBEsol's on its structure, in r²SCAN+rVV10, PBEsol and the LDA: 7 values are off by a mean 15%, 16% and 15%, or with signs 15%, 16% and 15% (mark 10%). That misses.", "Undoped oxides' gaps, mostly optical ones, in HSE06, the dielectric-dependent hybrid, r²SCAN+rVV10, PBEsol and the LDA: 18 values are off by a mean 8%, 6%, 29%, 42% and 40%, or with signs −2.6%, 3.0%, −29%, −42% and −40% (mark 10%); 11 changes are off by 38%, 20%, 38%, 48% and 43% of their mean size (mark 50%); the sign is right in 10, 11, 10, 9 and 10 of 11 (mark 80%). That passes.", "A ferroelectric cell's permittivity is that of one frozen domain. So a dopant or strain that makes it more polar can lower it here, and yet raise it at room temperature, by bringing the Curie point nearer. No such permittivity has a check against measurements.", "A finer k-mesh moved a soft mode's force constant by up to 0.1 eV/Å² in rutile, anatase and SrTiO₃, which is about 3% of a permittivity of 100, and 30% of one of 1,000. Equivalent axes can differ by as much. Four cases were repeated whole on finer meshes, which moved their gaps by under 1%.", "In the first 63 repeats in Quantum ESPRESSO, with other potentials, PBEsol's 1/ε differed by a median 3%. Soft crystals differed more: KTaO₃'s permittivity was about 330 here and 2,500 there, and BaO's 109 and 75.", "A doped cell is one arrangement, and not an average over them. So the arrangement, and the cell's shape, can decide the sign of a change, and of a trend with the share.", "The learned potential slightly favours polar forms. Of the first 135 cells that were searched again from another seed, two ended lower, by 1 and 4 meV per formula unit. "], "doubts": ["Some of these results are doubtful; see the notes after them."], "static_permittivity_along_a_b_c": {"r²SCAN+rVV10": [43.8, 37.0, 21.8], "PBEsol": [50.0, 40.5, 22.9], "LDA": [41.4, 35.9, 21.5]}, "mean_static_permittivity": {"r²SCAN+rVV10": 34.2, "PBEsol": 37.8, "LDA": 32.9}, "optical_permittivity_along_a_b_c": {"PBEsol on the r²SCAN+rVV10 structure": [6.1, 6.07, 5.52], "PBEsol": [6.12, 6.06, 5.52], "LDA": [6.21, 6.16, 5.56]}, "along a (the most polarisable axis in PBEsol)": {"static_permittivity's_numerical_range": {"r²SCAN+rVV10": [43.0, 44.7], "PBEsol": [48.8, 51.5], "LDA": [40.7, 42.1]}, "permittivity_between_fields_of_±1_MV_per_cm": {"r²SCAN+rVV10": 43.5, "PBEsol": 49.4, "LDA": 41.2}, "polarisation_gained_in_each_field_uC_per_cm2": {"r²SCAN+rVV10": [3.67, 3.86], "PBEsol": [4.14, 4.43], "LDA": [3.54, 3.58]}, "energy_stored_in_each_field_J_per_cm3": {"r²SCAN+rVV10": [1.82, 1.93], "PBEsol": [2.03, 2.22], "LDA": [1.76, 1.79]}}, "soft_mode_along_a_b_c_per_cm": {"r²SCAN+rVV10": [253, 245, 312], "PBEsol": [143, 195, 302], "LDA": [248, 243, 320]}, "its_share_of_the_ions'_permittivity": {"r²SCAN+rVV10": [0.11, 0.12, 0.12], "PBEsol": [0.1, 0.12, 0.26], "LDA": [0.15, 0.11, 0.27]}, "the_cell's_lowest_and_highest_optical_vibration_per_cm": {"PBEsol": [44, 940]}, "gap_eV": {"r²SCAN+rVV10": 2.14, "PBEsol": 1.77, "LDA": 1.7, "HSE06": 3.27, "dielectric-dependent hybrid": 3.29}, "dielectric-dependent_hybrid's_share_of_exact_exchange": 0.17, "space_group": {"r²SCAN+rVV10": "P1, with a polar distortion", "PBEsol": "P1, with a polar distortion", "LDA": "P1, with a polar distortion"}, "a_b_c_A": {"r²SCAN+rVV10": [3.804, 3.786, 10.204], "PBEsol": [3.798, 3.787, 10.238], "LDA": [3.767, 3.753, 10.153]}, "angles_deg": {"r²SCAN+rVV10": [90.0, 88.3, 90.1], "PBEsol": [89.9, 89.1, 90.0], "LDA": [90.0, 88.6, 90.1]}, "volume_per_formula_unit_A3": {"r²SCAN+rVV10": 36.72, "PBEsol": 36.81, "LDA": 35.87}, "mean_polar_shift_of_Ti_along_a_b_c_A": {"r²SCAN+rVV10": [0.018, -0.018, 0.005], "PBEsol": [0.01, -0.018, 0.005], "LDA": [0.015, -0.016, 0.005]}, "polarisation_of_the_ions'_shifts_by_formal_charges_uC_per_cm2": {"r²SCAN+rVV10": 4.5, "PBEsol": 4.2, "LDA": 4.2}, "what_explains_them_in_r²SCAN+rVV10": {"by_element": {"Ti": {"mean_bond_A": 1.931, "shortest_bond_A": 1.69, "coordination": 5.5, "largest_shift_A": 0.43, "mean_PBEsol_born_charge_along_a_b_c_e": [6.07, 6.06, 5.19]}, "Ta": {"mean_bond_A": 1.976, "shortest_bond_A": 1.873, "coordination": 5.8, "largest_shift_A": 0.27, "mean_PBEsol_born_charge_along_a_b_c_e": [7.31, 7.03, 6.69]}, "Ba": {"mean_bond_A": 2.521, "shortest_bond_A": 2.456, "coordination": 5.9, "largest_shift_A": 0.47, "mean_PBEsol_born_charge_along_a_b_c_e": [2.79, 2.93, 3.18]}, "O": {"largest_shift_A": 0.9, "mean_PBEsol_born_charge_along_a_b_c_e": [-3.01, -2.99, -2.63]}}, "framework's_bonds": {"ideal": 96, "lost": 2, "new": 0}, "valence_edge": {"over_the_mean_potential_at_the_oxygen_cores_eV": 122.83, "elements'_shares": {"O": 0.95}}, "conduction_edge": {"over_the_mean_potential_at_the_oxygen_cores_eV": 124.97, "elements'_shares": {"Ti": 0.94}}}, "changes": {"from": "anatase TiO₂, stress-free", "1000 over the mean static permittivity": {"r²SCAN+rVV10": 8.2, "PBEsol": 7.2, "LDA": 8.0, "methods_agree_on_the_sign": "yes"}, "the permittivity between fields of ±1 MV/cm along the most polarisable axis": {"r²SCAN+rVV10": -13.8, "PBEsol": -13.2, "LDA": -11.9, "methods_agree_on_the_sign": "yes"}, "the gap, in eV": {"r²SCAN+rVV10": -0.41, "PBEsol": -0.37, "LDA": -0.41, "HSE06": -0.42, "dielectric-dependent hybrid": -0.21, "methods_agree_on_the_sign": "yes"}}, "a_further_search": "A search three times as long as the first, from another seed, ended no more than 0.5 meV per formula unit lower in PBEsol.", "r²SCAN+rVV10_structure": {"cell_A": [[7.607, -0.007, 0.114], [-0.007, 7.572, 0.002], [0.141, 0.003, 10.203]], "fractional_positions": {"Ti": "0.9687 0.0019 0.0203; 0.2624 0.2571 0.4980; 0.0197 0.2524 0.2639; 0.2119 0.0060 0.7213; 0.2632 0.7578 0.4987; 0.0196 0.7490 0.2647; 0.2502 0.5052 0.7350; 0.7590 0.2603 0.4936; 0.5188 0.2308 0.2705; 0.4974 0.4873 0.9848; 0.7586 0.7548 0.4936; 0.5174 0.7140 0.2736; 0.7500 0.5052 0.7391", "Ta": "0.9944 0.5003 0.9998; 0.7260 0.0056 0.7317", "Ba": "0.4430 0.9824 0.0095", "O": "0.0192 0.9998 0.2096; 0.2423 0.2591 0.6933; 0.0095 0.2588 0.4552; 0.1519 0.0077 0.9132; 0.2553 0.0047 0.5298; 0.9768 0.2555 0.0598; 0.2601 0.2448 0.3032; 0.9860 0.0003 0.7062; 0.0257 0.5011 0.2046; 0.2490 0.7510 0.6948; 0.0099 0.7530 0.4551; 0.2421 0.4949 0.9459; 0.2550 0.5051 0.5430; 0.9794 0.7458 0.0565; 0.2613 0.7520 0.3025; 0.0012 0.5090 0.7950; 0.5269 0.9993 0.2462; 0.7479 0.2604 0.6959; 0.5086 0.2480 0.4686; 0.7718 0.0021 0.9204; 0.7460 0.0043 0.5317; 0.5054 0.2941 0.0847; 0.7701 0.2532 0.3060; 0.4817 0.0088 0.7600; 0.5168 0.4923 0.2929; 0.7403 0.7488 0.6971; 0.5085 0.7538 0.4696; 0.7506 0.4927 0.9393; 0.7628 0.5051 0.5441; 0.5096 0.6794 0.0827; 0.7695 0.7444 0.3061; 0.4986 0.5006 0.7888"}}, "notes_on_the_results": {"doubts": ["In r²SCAN+rVV10, PBEsol and the LDA the cell is polar, so its permittivity may be a frozen ferroelectric's, and far from that at room temperature."]}, "run_times": ["a search with the learned potential PET-MAD, 2 runs (48 atoms): 348 to 691 s each on 16 vCPUs (AMD EPYC).", "a search with the learned potential PET-MAD (48 atoms): 648 s on 32 vCPUs (AMD EPYC).", "PBEsol relaxation in VASP, 13 runs (48 atoms): 447 to 913 s each on 32 vCPUs (AMD EPYC, Intel Xeon).", "PBEsol forces on displaced atoms in VASP, 11 runs (48 atoms): 1,559 to 3,489 s each on 32 vCPUs (AMD EPYC, Intel Xeon).", "r²SCAN+rVV10 relaxation in VASP, 3 runs (48 atoms): 963 to 1,937 s each on 32 vCPUs (AMD EPYC).", "PBEsol permittivity and Born charges by perturbation theory in VASP, 2 runs (48 atoms): 2,509 to 3,086 s each on 32 vCPUs (AMD EPYC, Intel Xeon).", "r²SCAN+rVV10 forces on displaced atoms in VASP, 10 runs (48 atoms): 1,011 to 2,103 s each on 32 vCPUs (AMD EPYC, Intel Xeon).", "r²SCAN+rVV10 relaxation under constant forces in VASP, 2 runs (48 atoms): 1,174 to 1,783 s each on 32 vCPUs (AMD EPYC, Intel Xeon).", "r²SCAN+rVV10 levels on a fine mesh in VASP (48 atoms): 1,340 s on 32 vCPUs (Intel Xeon).", "PBEsol relaxation under constant forces in VASP, 2 runs (48 atoms): 480 to 492 s each on 32 vCPUs (AMD EPYC).", "PBEsol levels on a fine mesh in VASP, 2 runs (48 atoms): 1,421 to 1,475 s each on 32 vCPUs (AMD EPYC).", "LDA relaxation in VASP (48 atoms): 979 s on 32 vCPUs (AMD EPYC).", "LDA forces on displaced atoms in VASP, 4 runs (48 atoms): 361 to 2,494 s each on 32 vCPUs (AMD EPYC).", "LDA permittivity and Born charges by perturbation theory in VASP (48 atoms): 2,359 s on 32 vCPUs (AMD EPYC).", "LDA relaxation under constant forces in VASP, 2 runs (48 atoms): 368 to 437 s each on 32 vCPUs (AMD EPYC).", "LDA levels on a fine mesh in VASP (48 atoms): 992 s on 32 vCPUs (AMD EPYC).", "HSE06 single point in VASP (48 atoms): 3,496 s on 32 vCPUs (AMD EPYC).", "dielectric-dependent hybrid single point in VASP (48 atoms): 2,542 s on 32 vCPUs (AMD EPYC)."]}